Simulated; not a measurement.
{"step": "Al(N(CH3)2)2Br* → Al(N(CH3)2)2* + Br*", "face": "Al₃Ti(110)", "about": "Part of a network of reactions for the thermal atomic layer deposition of Al3Ti on itself. The slab was cut from the crystal at rev-vdW-DF2's lattice (a = 3.833, c = 8.610 Å), and is 8.1 Å thick, with its lowest 57% of atoms held and Al outermost. In rev-vdW-DF2 it had the lowest surface energy of 23 endings of 9 low-index faces that aren't polar, each in its smallest cell, at chemical potentials midway between those of the film's equilibria with its two neighbouring solids. In rev-vdW-DF2's tests of this slab with Cl, CO and an adatom, a finer k-mesh than the energies' moved an energy of adsorption by up to 0.03 eV (1.9%), a wider cell (where the site was the same) by 0.007 eV (0.5%), and more held layers by 0.07 eV (4.5%), where the percentages are of those energies' mean size.", "method": "Plane-wave PAW DFT in our DFT code. rev-vdW-DF2 made the structures and vibrations, from starts that learned potentials proposed, and r²SCAN+rVV10, optB88-vdW and RPBE are single points on those structures. optB88-vdW is close kin to rev-vdW-DF2, so their agreement shows little, and RPBE has no dispersion, so it binds large fragments too weakly. A star marks what is adsorbed. Each fragment is alone in its cell on a clean face, where a film that grows is crowded and rough. Energies are electronic, with no zero-point energy unless they say so. The slab is Al66Ti18, with its lowest 48 atoms held, in a cell of 1.40 nm² by 27.5 Å, with a dipole correction. Its k-mesh is 2×2 shifted for structures and 3×3 shifted for energies, which are extrapolated from a Gaussian smearing of 0.2 eV. Each energy had a search for lower electronic states. rev-vdW-DF2's also tested for a magnet, and the other methods have spin only where it found one. Wavenumbers are with the slab held still, so by the reduced mass the stretch of a bond to one of its atoms is too low, by up to about half where that atom is much the lighter. Reactants and products are each at their lowest found, and apart, from runs that aren't among those timed here. Free molecules and solids were relaxed in rev-vdW-DF2 too, in cells and meshes of their own, and each method has one cutoff for them and the slab. Atoms count as bonded within 1.22 times the sum of their covalent radii plus 0.1 Å, and hollows of different stacking aren't told apart.", "search": "The learned potential PET-MAD began 18 scans and 40 guesses with the bonds half made, and refined the lowest, which it also tried at 24 other places. Another learned potential climbed from 32 copies of the lowest tops. DFT tried 2 of the lowest paths, and a lower one may exist. Moves between sites and conformers are taken to be faster than the step. One calculator jumped between all these structures, which is the likely cause of any warning on its trajectory's energy.", "known_errors": ["Against 15 barriers of small molecules on Ru, Rh, Ir and NiAl, derived from measurements (three are those of functionals that match molecular beams, one of them RPBE), the mean absolute error was 0.41 eV (46% of the mean size) in rev-vdW-DF2, 0.50 (55%) in r²SCAN+rVV10, 0.35 (39%) in optB88-vdW and 0.16 (18%) in RPBE. On average rev-vdW-DF2 put the 7 from the gas 0.56 eV (77%) too low, the 5 splittings on the surface 0.29 eV (31%) too low and the 3 recombinations 0.28 eV (22%) too high. In rev-vdW-DF2, 29 differences between them of over 0.2 eV (0.87 on average) were 58% off, and 86% had the right sign. So rev-vdW-DF2 missed our pass mark (0.2 eV and 25%, with differences under 50% off and 85% right in sign). RPBE met it. Trends between faces are barely tested. No measured case had a halogen, a precursor or a large ligand, or was on Mo or a silicide.", "In all 26 whole reactions that were checked against tabulated enthalpies (of metal halides, carbonyls and RuO₄), all four methods put the way from the gaseous precursor to the film too far uphill, by a mean 1.6 to 1.9 eV a molecule (47% to 57% of the mean size). Their spread doesn't show this error, and how it's shared among the steps is unknown.", "A random 162 steps were searched again on PET-MAD alone, about three times as hard and from another seed. In rev-vdW-DF2 its top was over 0.1 eV lower (about 14% of a typical barrier) in 24, and that much higher in 11. Only 10 of the lower ones were converged saddles that lead to the products, and those were at most 0.5 eV lower.", "As a test of the program alone, VASP made r²SCAN+rVV10 single points on the same structures for 1099 steps of smaller fragments without spin. Its barriers differed from our DFT code's by a mean 0.004 eV (0.6% of their mean size), and by at most 0.03."], "outcome": "The top is a saddle that was converged on DFT's forces, with a negative curvature along its mode. DFT relaxations from its two sides gave the structures before and after it. Those could stop at 0.05 eV/Å, so either may be a shelf and no true minimum.", "top_above_the_reactants_eV": {"rev-vdW-DF2": 0.31, "r²SCAN+rVV10": 0.38, "optB88-vdW": 0.34, "RPBE": 0.28, "range": "0.10 eV, 31% of their mean size (0.07 eV without RPBE)"}, "top_above_the_free_molecule_eV": {"rev-vdW-DF2": -2.55, "r²SCAN+rVV10": -2.65, "optB88-vdW": -2.54, "RPBE": -1.04, "range": "1.61 eV, 73% of their mean size (0.11 eV without RPBE)", "signs": "agree"}, "reaction_energy_eV": {"rev-vdW-DF2": 0.24, "r²SCAN+rVV10": 0.29, "optB88-vdW": 0.28, "RPBE": 0.04, "range": "0.25 eV, 118% of their mean size (0.05 eV without RPBE)", "signs": "agree"}, "rates": {"about": "By transition-state theory, at kT/h over the highest in free energy of the top and the two sides, with no tunnelling, diffusion or count of equivalent paths. Where two fragments meet, a constant is per site, and is to be multiplied by both coverages. The adsorbate's atoms vibrate harmonically on a rigid slab, with imaginary modes and those under 50 cm⁻¹ raised to that, which understates the entropy of what is loosely bound.", "°C": [200, 300, 400], "forward": {"rev-vdW-DF2_zero_point_change_to_the_top_eV": -0.03, "rev-vdW-DF2_prefactor_over_the_top_at_300_°C_per_s": "4.0e+12", "log10_rate_constant_per_s": {"rev-vdW-DF2": [9.5, 10.1, 10.5], "r²SCAN+rVV10": [8.8, 9.5, 10.0], "optB88-vdW": [9.2, 9.8, 10.3], "RPBE": [9.9, 10.4, 10.8], "range": [1.1, 0.9, 0.8], "range_without_RPBE": [0.7, 0.6, 0.5]}}, "backward": {"rev-vdW-DF2_zero_point_change_to_the_top_eV": 0.01, "rev-vdW-DF2_prefactor_over_the_top_at_300_°C_per_s": "8.4e+11", "log10_rate_constant_per_s": {"rev-vdW-DF2": [11.1, 11.2, 11.3], "r²SCAN+rVV10": [10.9, 11.0, 11.2], "optB88-vdW": [11.2, 11.3, 11.4], "RPBE": [9.3, 9.8, 10.1], "range": [1.9, 1.5, 1.3], "range_without_RPBE": [0.3, 0.3, 0.2]}}, "from_the_gas": {"about": "Of an ideal gas that is trapped at every collision, and then either leaves or takes this step, on 15 sites a nm².", "collisions_per_site_and_s_at_10_Pa": [5800.0, 5300.0, 4800.0], "log10_chance_per_collision": {"rev-vdW-DF2": [0.0, 0.0, 0.0], "r²SCAN+rVV10": [0.0, 0.0, 0.0], "optB88-vdW": [0.0, 0.0, 0.0], "RPBE": [0.0, 0.0, -0.2], "range": [0.0, 0.0, 0.2], "range_without_RPBE": [0.0, 0.0, 0.0]}}}, "in_rev-vdW-DF2": {"apart": {"Al(N(CH3)2)2Br*": "Al to 4 Al and 1 Ti; N to 1 Al (×2)", "Al(N(CH3)2)2*": "Al to 4 Al and 1 Ti; N to 1 Al (×2)", "Br*": "Br to 2 Al"}, "along_the_path": {"before": {"eV_against_the_top_on_the_structures_mesh": -0.08, "parting_Al1–Br2_Å": 2.57, "bonded": "Al to 3 Al and 1 Ti; Br to 1 Al; N to 1 Al (×2)"}, "top": {"eV_against_the_top_on_the_structures_mesh": 0.0, "parting_Al1–Br2_Å": 3.15, "bonded": "Al to 4 Al and 1 Ti; Br to 2 Al; N to 1 Al (×2)"}, "after": {"eV_against_the_top_on_the_structures_mesh": -0.04, "parting_Al1–Br2_Å": 3.9, "bonded": "Al to 4 Al and 1 Ti; Br to 2 Al; N to 1 Al (×2)"}}, "at_the_top": {"bonds_to_the_slab_Å": {"Al1–Ti(s)": [2.62], "Al1–Al(s)": [2.77, 2.77, 2.79, 3.06], "Br2–Al(s)": [2.66, 2.8], "N7–Al(s)": [2.11], "N16–Al(s)": [2.11]}, "own_bonds_Å": {"Al1–N7": 1.98, "C3–N7": 1.48, "N7–C8": 1.48, "Al1–N16": 1.97, "C12–N16": 1.48, "N16–C17": 1.48}, "bader_charge_e": -1.4, "bader_charges_e": {"Al1": 1.15, "Br2": -0.76, "C3": 0.29, "N7": -1.49, "C8": 0.28, "C12": 0.29, "N16": -1.49, "C17": 0.29}, "work_function_eV": {"clean": 4.3, "with_it": 3.65}, "d_band_centre_of_the_bonded_atoms_when_clean_eV": 1.23, "largest_move_of_a_slab_atom_Å": 0.22, "wavenumbers_cm-1": "41i 45 82 92 107 116 124 151 169 185 191 196 235 250 257 269 284 296 355 357 401 423 492 520 877 883 1014 1015 1072 1074 1086 1089 1133 1134 1198 1201 1383 1384 1408 1410 1413 1417 1430 1433 1436 1436 1449 1454 2879 2884 2900 2900 2937 2944 2953 2953 2957 2969 3017 3028", "structure_Å": "Al1 0.00 0.00 1.30; Br2 -2.30 -1.89 2.32; C3 1.02 -2.28 3.07; H4 0.23 -2.93 2.67; H5 0.69 -1.89 4.05; H6 1.92 -2.90 3.24; N7 1.34 -1.19 2.13; C8 2.50 -0.45 2.67; H9 3.38 -1.11 2.78; H10 2.79 0.37 2.00; H11 2.27 -0.03 3.67; C12 0.06 2.40 2.93; H13 0.23 1.98 3.93; H14 -0.33 3.42 3.04; H15 1.05 2.48 2.43; N16 -0.87 1.56 2.15; C17 -2.13 1.46 2.91; H18 -2.88 0.88 2.35; H19 -1.97 0.97 3.88; H20 -2.54 2.47 3.09; Ti(s) 0.21 0.08 -1.32; Al(s) 1.60 2.19 -0.12; Al(s) -1.16 -2.11 -0.07; Al(s) -1.17 2.25 0.18; Al(s) 1.63 -1.99 0.20; Al(s) -3.87 -2.05 0.00"}}, "notes": ["No barrier was sought between the gas and its adsorbed state."], "run_times": ["a search for a fragment's poses with the learned potential PET-MAD (104 atoms): 744 s on 16 vCPUs (AMD EPYC).", "a search for a step's saddles with the learned potential PET-MAD (104 atoms): 699 s on 16 vCPUs (AMD EPYC).", "rev-vdW-DF2 search for a saddle and its ends in our DFT code, with the learned potential PET-MAD choosing the steps (104 atoms): 1,192 s on 16 vCPUs (AMD EPYC).", "rev-vdW-DF2 relaxation of a slab in our DFT code (84 atoms): 22 s on 16 vCPUs (AMD EPYC).", "rev-vdW-DF2 single point on a slab in our DFT code, with a search for lower electronic states, 3 runs (84 to 104 atoms): 15 to 292 s each on 16 vCPUs (AMD EPYC, Intel Xeon).", "r²SCAN+rVV10 single point on a slab in our DFT code, with a search for lower electronic states, 2 runs (84 to 104 atoms): 85 to 127 s each on 16 vCPUs (AMD EPYC).", "optB88-vdW single point on a slab in our DFT code, with a search for lower electronic states, 2 runs (84 to 104 atoms): 29 to 101 s each on 16 vCPUs (AMD EPYC, Intel Xeon).", "RPBE single point on a slab in our DFT code, with a search for lower electronic states, 2 runs (84 to 104 atoms): 21 to 45 s each on 16 vCPUs (AMD EPYC).", "searches for saddles and their ends with a learned potential, and not DFT (104 atoms): 30 s on one shared H100.", "rev-vdW-DF2 force constants of an adsorbate by finite differences in our DFT code, 4 runs (104 atoms): 414 to 645 s each on 16 vCPUs (AMD EPYC, Intel Xeon)."]}